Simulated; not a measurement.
{"formula": "Sc6Mg2CO", "space_group": "Fm-3m", "property": "relaxed structure and formation energy", "method": {"name": "r²SCAN", "program": "dft", "known_error": "On alloys and other crystals with few anions or none in our tests, it missed measured formation enthalpies by 0.05 eV per atom and volumes by 1.5% on average. Its competing phases and elements may have used any of our builds. Put on one zero, their energies agreed within 0.13 meV per atom in nine of ten, but about one magnetic run in fifty ended in another state."}, "notes": ["A learned potential took the relaxation's first steps, and DFT finished it. No distortion of lower symmetry was looked for, except any that an order of spins or orbitals brings, so the crystal may be unstable against one.", "The hull is built from a list of measured and predicted phases of these elements, in the same method. Most of those were relaxed by a learned potential and then loosely by DFT, which in a few left the potential's cell as it was.", "In our tests the cohesive energies of 22 transition metals missed by 0.4 eV per atom on average, and a compound carries its elements' errors in proportion.", "The states at the Fermi level are averaged over about 0.1 eV.", "Our list of phases has no other structure of this formula, so none was compared."], "values": {"formation_energy_eV_per_atom": -0.889, "energy_above_hull_meV_per_atom": 0, "cohesive_energy_eV_per_atom": 4.69, "band_gap_eV": 0.0, "states_at_fermi_level_per_eV_per_atom": 0.77, "unenhanced_sommerfeld_coefficient_mJ_per_K2_per_mol_of_atoms": 1.82, "density_g_per_cm3": 3.05, "volume_Å3_per_atom": 18.83, "magnetic_order": "none", "dimensions_of_bonding": 3, "is_polar": false, "nearest_neighbours_Å": {"Sc–C": 2.26, "Sc–O": 2.29, "Sc–Mg": 3.22}, "neighbours": {"Sc": "1 C at 2.26 Å, 1 O at 2.29 Å (C–Sc–O 180°), 8 Sc (4 at 3.20 and 4 at 3.23 Å) and 4 Mg at 3.22 Å", "Mg": "12 Sc at 3.22 Å [cuboctahedron]", "C": "6 Sc at 2.26 Å [CSc₆ octahedron]", "O": "6 Sc at 2.29 Å [OSc₆ octahedron]"}, "lowest_mixture_of_other_formulas": [{"formula": "Sc4Mg3", "space_group": "I4/mmm", "share_of_atoms": 0.35, "formation_energy_eV_per_atom": -0.036, "structure_is_from": "Alexandria"}, {"formula": "Sc3CO2", "space_group": "Immm", "share_of_atoms": 0.3, "formation_energy_eV_per_atom": -2.558, "structure_is_from": "Alexandria"}, {"formula": "Sc3MgC", "space_group": "Pm-3m", "share_of_atoms": 0.25, "formation_energy_eV_per_atom": -0.398, "structure_is_from": "OQMD"}, {"formula": "Sc", "share_of_atoms": 0.1}], "energy_above_that_mixture_meV_per_atom": -10}, "structure": {"cell": {"a": 9.099}, "sites": [["Sc", "24e", 0.2487, 0, 0], ["Mg", "8c", 0.25, 0.25, 0.25], ["C", "4a", 0, 0, 0], ["O", "4b", 0.5, 0.5, 0.5]], "relaxed_in": "r²SCAN", "before_relaxation": {"source": "a calculated one from the Alexandria database", "space_group": "Fm-3m", "cell": {"a": 9.124}, "sites": [["Sc", "24e", 0.2483, 0, 0], ["Mg", "8c", 0.25, 0.25, 0.25], ["C", "4a", 0, 0, 0], ["O", "4b", 0.5, 0.5, 0.5]]}}, "notes_on_the_results": {"notes": ["The formation energy is relative to hcp Sc (ferromagnetic in r²SCAN, unlike the real metal; the moments lower that metal by about 40 meV per Sc atom), hcp Mg, graphite and O₂ molecules.", "The relaxed crystal is itself among the listed phases, one from Alexandria.", "No lower state came from starting with parallel or opposed spins."]}, "run_times": {"relaxation_and_ground_state": ["The learned potential PET-MAD, first guess at the structure, which DFT may not use (10 atoms): 15 s on 4 vCPUs (AMD EPYC).", "r²SCAN single point, 10 runs (10 atoms): from 7 s (6×6×6 k-mesh, light settings) to 44 s (6×6×6 k-mesh, spin-polarised, light settings) on 4 vCPUs (AMD EPYC), summing to 2.8 min.", "r²SCAN single point, 6 runs (20 atoms, 108 k-points, spin-polarised, light settings): 7 to 11 s each on 16 vCPUs (AMD EPYC), summing to 59 s.", "r²SCAN relaxation (10 atoms, 6×6×6 k-mesh, 4 steps): 11 s on 4 vCPUs (AMD EPYC).", "r²SCAN single point with band energies (10 atoms, 6×6×6 k-mesh, bands at 51 k-points): 11 s on 4 vCPUs (AMD EPYC).", "Together these used 29 vCPU-minutes."]}}